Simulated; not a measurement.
{"subject": "Diffusion of one W adatom on monolayer MoSe₂", "series": ["Adatoms on monolayer MoSe₂, in which the adatom changes", "W adatoms on free-standing monolayers, in which the monolayer changes"], "substrate": "The cell has Mo₁₆Se₃₂ and one adatom, in 13.22 × 13.22 Å at 60°, and is 18.8 Å high. The sheet is free-standing, with no atom held, and its unstrained r²SCAN+rVV10 lattice constant is 3.304 Å. The clean slab was relaxed in each semilocal method, also from one random shake, which found nothing lower by over 0.02 eV.", "method": {"r²SCAN+rVV10": "Plane-wave PAW in the DFT code, with a cutoff of 450 eV (the middle of a smooth one), 2 × 2 k-points centred on Γ, Gaussian smearing of 0.01 eV extrapolated to zero, and a dipole correction. Spin is collinear, with a free moment. Each site and saddle is converged to 0.03 eV/Å on DFT's own forces, and each saddle's DFT curvature along its path is negative or nearly zero, unless a doubt says otherwise. Forces had an SCF tolerance of 1e-6 eV an atom, which is looser than the default. Each energy had the default, and the program's search for lower electronic states.", "rev-vdW-DF2": "Converged in the same way at its own lattice constant (-0.0%), with a cutoff of 420 eV. Its points began at r²SCAN+rVV10's, and it had no search of its own for other sites or paths.", "PBEsol": "Converged in the same way at its own lattice constant (-1.1%), with a cutoff of 420 eV. Its points began at r²SCAN+rVV10's, and it had no search of its own for other sites or paths.", "HSE06+D3(BJ)": "Single points on r²SCAN+rVV10's structures, at 420 eV, with the search for lower electronic states. D3 has its published weights, under which its coefficients can jump along a path, so the barriers are HSE06's without it. Only each route's highest saddle was repeated.", "search": "The learned potential PET-MAD-S v1.6.0 and then PET-OMat-S v1.0.0, corrected to this case's 21 r²SCAN+rVV10 points, proposed the structures. From 7 unlike places it found 2 sites and traced 2 paths between sites. Exchange with the surface's atoms isn't covered. Every energy here is DFT's, but which sites a saddle joins, and the stability of each point in other directions, rest on that corrected potential.", "left_out": "The energies have no zero-point or thermal part, and no spin–orbit coupling. The cell is neutral, and the surface has no defects but those named."}, "known_errors": ["Against 87 measured barriers on flat faces, mostly of metals, r²SCAN+rVV10's median error is 26% (0.08 eV), more often too high than too low, which misses our mark of 20%. Between cases that share an adatom or a substrate and differ by over 0.1 eV, it has the right order in 169 of 186 pairs, with a mean error of 47% of the mean difference. The measurements have errors too, and those of different laboratories sometimes differ severalfold. Only 9 of them aren't on metals (Ge(001), Si(001), TiO2(110), graphene), and there the median error is 31% (0.09 eV), or 26% in PBEsol.", "Against 26 measured adsorption energies of metal atoms, nearly all on metals, r²SCAN+rVV10's median error is 26% (0.53 eV; always guessing the measured median gives 15%), and it binds too strongly in 21. That misses our mark of 10%.", "A harder search from other starts, begun on another potential, was made for 10 random cases of this sort. It changed 1 of 8 barriers by over 0.03 eV (+0.03 eV), and 1 more had a value in only one of the searches. Rearranged structures are only met by chance, and it met one over 0.1 eV below the usual search's lowest in none of those cases. In one its lowest site was 0.4 eV (15%) higher.", "In 5 random cases on sheets, a wider cell changed barriers by a mean of 0.01 eV (2% of their mean size) and at most 0.02 eV, and adsorption energies by a mean of 0.03 eV (1% of their mean size) and at most 0.08 eV. In 1 case the larger cell gave no barrier."], "meanings": "An adsorption energy is from the clean slab and the free atom, and is negative where the atom binds. A barrier for hopping is the highest saddle on the lowest route that was found from the adatom's lowest site to a copy of it, less that site's energy. A structure counts as rearranged, and not as a site, if an atom of the slab has left its place, or if the adatom lies over 2 Å below where it would touch the slab from above (by covalent radii).", "doubts": ["Some of these results are doubtful; see the notes after them."], "energies_eV": {"barrier for hopping, in the easiest direction": {"r²SCAN+rVV10": 0.408, "HSE06": 0.306}, "adsorption energy": {"r²SCAN+rVV10": -1.577, "HSE06+D3(BJ)": -1.773}, "adsorption energy in the rearranged structure": {"r²SCAN+rVV10": -4.405}}, "agreement_between_methods": ["The barrier for hopping spans 0.299 eV among these 4 methods, or 67% of their mean size.", "The adsorption energy spans 0.367 eV among these 4 methods, or 21% of their mean size.", "They agree on the sign of each energy that more than one of them gives."], "routes_in_r²SCAN+rVV10": {"barrier for hopping, in the easiest direction": "Routes of this height span the whole plane. On the corrected potential one of them has 2 moves, of 1.9 and 1.9 Å, and advances by (3.3, 0.0) Å."}, "sites_and_saddles_in_r²SCAN+rVV10": {"lowest site": {"place": "the site above Mo", "nearest_neighbours_A": "3 Se at 2.51, 1 Mo at 3.15", "height_over_the_clean_slab's_outermost_atom_A": 1.57, "most_displaced_atom_of_the_slab": "Se, by 0.14 Å", "adatom's_Bader_charge_e": 0.54, "adatom's_Hirshfeld_moment_muB": 3.94, "cell's_moment_muB": 6.0, "highest_filled_and_lowest_empty_level_at_the_sampled_k_points_from_the_vacuum_eV": {"r²SCAN+rVV10": [-4.77, -4.06], "HSE06+D3(BJ)": [-4.82, -3.8]}, "atoms_around_the_adatom_A": "W 0.00 0.00 0.00; Se 0.00 -2.02 -1.48; Se -1.75 1.01 -1.48; Se 1.75 1.01 -1.48; Mo 0.00 0.00 -3.15; Se -3.32 -1.92 -1.57; Se 3.33 -1.92 -1.57; Se 0.00 3.84 -1.57"}, "saddle of the hop": {"energy_over_the_lowest_site_eV": 0.408, "place": "0.8 Å from a hexagon's centre", "nearest_neighbours_A": "2 Se at 2.62", "height_over_the_clean_slab's_outermost_atom_A": 2.04, "most_displaced_atom_of_the_slab": "Se, by 0.05 Å", "adatom's_Bader_charge_e": 0.39, "adatom's_Hirshfeld_moment_muB": 4.72, "cell's_moment_muB": 6.0, "highest_filled_and_lowest_empty_level_at_the_sampled_k_points_from_the_vacuum_eV": {"r²SCAN+rVV10": [-4.63, -3.79], "HSE06+D3(BJ)": [-4.72, -3.56]}, "adatom's_rough_share_of_the_motion_along_the_path": 0.97, "atoms_around_the_adatom_A": "W 0.00 0.00 0.00; Se -0.69 1.54 -2.00; Se 0.99 -1.37 -2.00; Se -2.31 -1.34 -2.02; Se 2.65 1.53 -2.01; Mo 0.99 0.57 -3.67"}, "other site 1": {"energy_over_the_lowest_site_eV": 0.298, "place": "a hexagon's centre", "nearest_neighbours_A": "3 Se at 2.63", "height_over_the_clean_slab's_outermost_atom_A": 1.82, "most_displaced_atom_of_the_slab": "Se, by 0.06 Å", "adatom's_Bader_charge_e": 0.47, "adatom's_Hirshfeld_moment_muB": 4.4, "cell's_moment_muB": 6.0, "highest_filled_and_lowest_empty_level_at_the_sampled_k_points_from_the_vacuum_eV": {"r²SCAN+rVV10": [-4.77, -3.81]}, "atoms_around_the_adatom_A": "W 0.00 0.00 0.00; Se 1.68 -0.97 -1.77; Se 0.00 1.94 -1.77; Se -1.68 -0.97 -1.77; Mo 1.66 0.96 -3.45; Mo 0.00 -1.91 -3.45; Mo -1.66 0.96 -3.45"}, "rearranged structure": {"energy_over_the_lowest_site_eV": -2.828, "nearest_neighbours_A": "1 Se at 2.27, 2 Mo at 2.58, 2 Se at 2.60, 1 Mo at 3.04", "height_over_the_clean_slab's_outermost_atom_A": 0.07, "most_displaced_atom_of_the_slab": "Se, by 2.08 Å, with its neighbours 1 W at 2.27 Å", "adatom's_Bader_charge_e": 0.81, "adatom's_Hirshfeld_moment_muB": 0.0, "highest_filled_and_lowest_empty_level_at_the_sampled_k_points_from_the_vacuum_eV": {"r²SCAN+rVV10": [-5.55, -4.47]}, "atoms_around_the_adatom_A": "W 0.00 0.00 0.00; Se 0.00 1.11 1.99; Mo -1.74 -0.22 -1.89; Mo 1.74 -0.22 -1.90; Se 1.61 -2.04 -0.03; Se -1.61 -2.04 -0.03; Mo 0.00 2.50 -1.72; Se 3.30 0.76 -0.16; Se -3.30 0.76 -0.16; Mo 0.00 -3.03 -1.75; Se 0.00 0.71 -3.48; Se 1.62 3.53 -0.09; Se -1.62 3.53 -0.09"}}, "clean_surface": {"band_edges_on_a_Γ_centred_3x3_mesh_from_the_vacuum_eV": {"r²SCAN+rVV10": [-5.58, -4.01], "HSE06+D3(BJ)": [-5.72, -3.81]}, "the_same_at_the_k_points_of_the_adatom's_runs,_which_can_miss_the_edges": {"r²SCAN+rVV10": [-5.69, -3.86], "HSE06+D3(BJ)": [-5.86, -3.64]}}, "free_atom": {"moment_muB": {"r²SCAN+rVV10": 6.0, "rev-vdW-DF2": 6.0, "PBEsol": 6.0, "HSE06+D3(BJ)": 6.0}, "note": "Each is that method's lowest state, while the real atom has 4 unpaired electrons (by ASE's table)."}, "notes_on_the_results": {"doubts": ["The search met a structure in which the atom has gone beneath the surface, or displaced or reacted with its atoms, and which is 2.83 eV lower in r²SCAN+rVV10. So any barriers are those of a metastable adatom, and the barrier to that structure, which wasn't calculated, may be lower.", "In r²SCAN+rVV10 a path between sites that is lower than the hop leads down into a rearranged structure, on the corrected potential. It wasn't counted as a hop, so the atom may well sink or react before it hops, and no rates are given."]}, "run_times": ["r²SCAN+rVV10 scan of a sheet's lattice constant in the DFT code (3 atoms): 17 s on 8 vCPUs (AMD EPYC).", "r²SCAN+rVV10 relaxation of a clean slab (48 atoms): 177 s on 16 vCPUs (AMD EPYC).", "search for sites and paths on the learned potential PET-MAD-S v1.6.0 (49 atoms): 100 s on 8 vCPUs (Intel Xeon).", "r²SCAN+rVV10 single points that steer the search in the DFT code, 5 runs (49 atoms): 50 to 459 s each on 16 vCPUs (AMD EPYC, Intel Xeon, Intel Xeon 6975P-C).", "search for sites and paths on the learned potential PET-OMat-S v1.0.0, corrected to the DFT points so far, 3 runs (49 atoms): 78 to 108 s each on 8 vCPUs (AMD EPYC).", "r²SCAN+rVV10 points that settle a minimum, and its search for lower states, in the DFT code, 3 runs (49 atoms): 328 to 1,690 s each on 16 vCPUs (Intel Xeon).", "r²SCAN+rVV10 points that settle a saddle, and its search for lower states, in the DFT code (49 atoms): 380 s on 16 vCPUs (AMD EPYC).", "r²SCAN+rVV10 single point of a clean slab, with the search for lower states, in the DFT code (48 atoms): 176 s on 16 vCPUs (AMD EPYC).", "r²SCAN+rVV10 states of a free atom in the DFT code (1 atoms): 31 s on 8 vCPUs (AMD EPYC).", "r²SCAN+rVV10 single point of a clean slab, for its band edges, in the DFT code (48 atoms): 9 s on one H200.", "r²SCAN+rVV10 single points for the adatom's vibrations in the DFT code, 2 runs (49 atoms): 377 to 650 s each on 16 vCPUs (Intel Xeon).", "rev-vdW-DF2 scan of a sheet's lattice constant in the DFT code (3 atoms): 22 s on 8 vCPUs (AMD EPYC).", "rev-vdW-DF2 relaxation of a clean slab, 2 runs (48 atoms): 13 to 74 s each on 16 vCPUs (AMD EPYC).", "rev-vdW-DF2 single point of a clean slab, with the search for lower states, in the DFT code (48 atoms): 49 s on 16 vCPUs (AMD EPYC).", "rev-vdW-DF2 states of a free atom in the DFT code (1 atoms): 30 s on 8 vCPUs (AMD EPYC).", "rev-vdW-DF2 points that settle a minimum, and its search for lower states, in the DFT code, 2 runs (49 atoms): 324 to 395 s each on 16 vCPUs (Intel Xeon).", "rev-vdW-DF2 points that settle a saddle, and its search for lower states, in the DFT code (49 atoms): 143 s on 16 vCPUs (AMD EPYC).", "PBEsol scan of a sheet's lattice constant in the DFT code (3 atoms): 14 s on 8 vCPUs (AMD EPYC).", "PBEsol relaxation of a clean slab, 2 runs (48 atoms): 9 to 67 s each on 16 vCPUs (AMD EPYC).", "PBEsol single point of a clean slab, with the search for lower states, in the DFT code (48 atoms): 39 s on 16 vCPUs (AMD EPYC).", "PBEsol states of a free atom in the DFT code (1 atoms): 13 s on 8 vCPUs (AMD EPYC).", "PBEsol points that settle a minimum, and its search for lower states, in the DFT code, 2 runs (49 atoms): 212 to 221 s each on 16 vCPUs (Intel Xeon).", "PBEsol points that settle a saddle, and its search for lower states, in the DFT code (49 atoms): 319 s on 16 vCPUs (Intel Xeon).", "HSE06+D3(BJ) single point of a clean slab, with the search for lower states, in the DFT code (48 atoms): 41 s on one H200.", "HSE06+D3(BJ) states of a free atom in the DFT code (1 atoms): 27 s on 8 vCPUs (AMD EPYC).", "HSE06+D3(BJ) single point of a clean slab, for its band edges, in the DFT code (48 atoms): 15 s on one H200.", "HSE06+D3(BJ) single points, with the search for lower states, in the DFT code (49 atoms): 108 s on one H100."]}